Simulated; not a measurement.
{"formula": "Mg2Zr2GaAl", "space_group": "P-6m2", "property": "relaxed structure and formation energy", "method": {"name": "r²SCAN", "program": "dft", "known_error": "On alloys and other crystals with few anions or none in our tests, it missed measured formation enthalpies by 0.05 eV per atom and volumes by 1.5% on average. Its competing phases and elements may have used any of our builds. Put on one zero, their energies agreed within 0.13 meV per atom in nine of ten, but about one magnetic run in fifty ended in another state."}, "notes": ["A learned potential took the relaxation's first steps, and DFT finished it. No distortion of lower symmetry was looked for, except any that an order of spins or orbitals brings, so the crystal may be unstable against one.", "The hull is built from a list of measured and predicted phases of these elements, in the same method. Most of those were relaxed by a learned potential and then loosely by DFT, which in a few left the potential's cell as it was.", "In our tests the cohesive energies of 22 transition metals missed by 0.4 eV per atom on average, and a compound carries its elements' errors in proportion.", "The states at the Fermi level are averaged over about 0.1 eV.", "A label such as Mg1 counts that element's sites, in the structure's order.", "Our list of phases has no other structure of this formula, so none was compared."], "structure": {"cell": {"a": 4.599, "c": 6.374}, "sites": [["Mg", "1a", 0, 0, 0], ["Mg", "1d", "1/3", "2/3", 0.5], ["Zr", "2i", "2/3", "1/3", 0.2452], ["Ga", "1b", 0, 0, 0.5], ["Al", "1c", "1/3", "2/3", 0]], "relaxed_in": "r²SCAN", "before_relaxation": {"source": "a calculated one from the Open Quantum Materials Database", "space_group": "P-6m2", "cell": {"a": 4.612, "c": 6.394}, "sites": [["Mg", "1a", 0, 0, 0], ["Mg", "1d", "1/3", "2/3", 0.5], ["Zr", "2i", "2/3", "1/3", 0.2464], ["Ga", "1b", 0, 0, 0.5], ["Al", "1c", "1/3", "2/3", 0]]}}, "values": {"formation_energy_eV_per_atom": -0.312, "energy_above_hull_meV_per_atom": 110, "cohesive_energy_eV_per_atom": 3.85, "band_gap_eV": 0.0, "states_at_fermi_level_per_eV_per_atom": 0.29, "unenhanced_sommerfeld_coefficient_mJ_per_K2_per_mol_of_atoms": 0.69, "density_g_per_cm3": 4.66, "volume_Å3_per_atom": 19.46, "magnetic_order": "none", "dimensions_of_bonding": 3, "is_polar": false, "nearest_neighbours_Å": {"Mg–Al": 2.66, "Mg–Ga": 2.66, "Zr–Al": 3.08}, "neighbours": {"Mg1": "3 Al at 2.66 Å, 6 Zr at 3.08 Å and 2 Ga at 3.19 Å", "Mg2": "3 Ga at 2.66 Å, 6 Zr at 3.11 Å and 2 Al at 3.19 Å", "Zr": "3 Al at 3.08 Å, 6 Mg (3 at 3.08 and 3 at 3.11 Å), 3 Ga at 3.11 Å and 2 Zr at 3.13 and 3.25 Å", "Ga": "5 Mg (3 at 2.66 and 2 at 3.19 Å) and 6 Zr at 3.11 Å", "Al": "5 Mg (3 at 2.66 and 2 at 3.19 Å) and 6 Zr at 3.08 Å"}, "lowest_mixture_of_other_formulas": [{"formula": "ZrGa", "space_group": "I4_1/amd", "share_of_atoms": 0.333, "formation_energy_eV_per_atom": -0.724, "structure_is_from": "the Materials Project"}, {"formula": "Mg", "share_of_atoms": 0.333}, {"formula": "Zr6Al7", "space_group": "R-3m", "share_of_atoms": 0.217, "formation_energy_eV_per_atom": -0.558, "structure_is_by_analogy": true}, {"formula": "Zr4Al3", "space_group": "P6/mmm", "share_of_atoms": 0.117, "formation_energy_eV_per_atom": -0.512, "structure_is_from": "the Materials Project"}], "energy_above_that_mixture_meV_per_atom": 110}, "notes_on_the_results": {"notes": ["The formation energy is relative to hcp Mg, ω-Zr (lower in r²SCAN than its usual form), α-Ga and fcc Al.", "No lower state came from starting with parallel spins.", "Its electrons could fill whole bands, but these overlap the next by at least 0.88 eV."]}, "run_times": {"relaxation_and_ground_state": ["The learned potential PET-MAD, first guess at the structure, which DFT may not use (6 atoms): 12 s on 4 vCPUs (Intel Xeon).", "r²SCAN single point, 5 runs (6 atoms): from 7 s (100 k-points, spin-polarised) to 13 s (384 k-points, spin-polarised, light settings) on 4 vCPUs (AMD EPYC), summing to 44 s.", "r²SCAN relaxation (6 atoms, 384 k-points, 5 steps): 14 s on 4 vCPUs (AMD EPYC).", "r²SCAN single point with band energies (6 atoms, 486 k-points, bands at 162 k-points): 13 s on 4 vCPUs (AMD EPYC).", "Together these used 5.5 vCPU-minutes."]}}